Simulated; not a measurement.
{"molecule": "ZrH3Cl", "what": "How chlorotrihydridozirconium ionises, takes up an electron and breaks into ions, in the gas", "formula": "H3ClZr", "about": "Each species is calculated as one molecule in vacuum, in its lowest form found. Molecules are chosen to fill series, and some have never been made.", "series": ["The ions of MH3Cl, in the gas", "The ions of ZrClX3, in the gas", "The ions of ZrH3X, in the gas", "The ions of ZrHₙCl, in the gas", "The ions of ZrH₄₋ₙClₙ, in the gas", "Ions by the loss of H from MH3Cl, in the gas", "Ions by the loss of X from ZrClX3, in the gas", "Ions by the loss of H from ZrH3X, in the gas", "Ions by the loss of H from ZrHₙCl, in the gas", "Ions by the loss of H from ZrH₄₋ₙClₙ, in the gas", "Ions by the loss of Cl from MH3Cl, in the gas", "Ions by the loss of Cl from ZrClX3, in the gas", "Ions by the loss of X from ZrH3X, in the gas", "Ions by the loss of Cl from ZrHₙCl, in the gas", "Ions by the loss of Cl from ZrH₄₋ₙClₙ, in the gas"], "method": {"program": "PySCF 2.15.1, with density fitting. Our own code converges most of its orbitals, by direct minimisation, moves the atoms, and does some of its sums in a faster order.", "structures": "Relaxed in ωB97X-D3(BJ) and def2-TZVP (def2-SVP on C and H past 12 atoms), with core potentials beyond Kr, and with diffuse s and p functions for an anion. Differences of its forces gave the harmonic vibrations. Hirshfeld's charges and spins rest on spherical, spin-restricted Hartree–Fock atoms in their ground configurations, with fractional fillings.", "search": "A neutral's shapes, conformers and spins were searched with the learned potential OrbMol-v2, and then with DFT. Each ion was relaxed in its likely spins, first in def2-SVP, from the neutral's structure, from forms that the potential proposed and, with up to 8 atoms, from stretched and bent ones. It's the lowest form that any start reached, even if its bonds changed. Other isomers weren't searched for, and may lie lower.", "energies": "Differences of single points on those structures, with all electrons and scalar relativity (X2C), in x2c-TZVPPall with diffuse s, p and d functions (on H, x2c-TZVPall with a diffuse s). Each electronic state is the lowest found in ωB97X-D3(BJ), and the other methods start from it. Open shells are unrestricted, and so is a singlet where that was found to lower it. The main method is ωB97M-V, whose VV10 term is added after convergence, and B2GP-PLYP is a double hybrid. Each species has the spin that is lowest in ωB97M-V, unless all three other functionals put another lower. PBE0, and r²SCAN more so, tend to spread a hole or an extra electron too widely, which makes such ions too stable. An anion counts only if it holds its electron, in ωB97M-V and at its own structure, since the energy of one that doesn't depends on the basis.", "CCSD(T)": "On BHandHLYP's determinant of the same state, in x2c-QZVPPall with diffuse s to f functions (on H, x2c-TZVPPall with diffuse s and p). The empty orbitals are cut to the natural ones with fillings over about 10⁻⁴, and MP2 adds the rest. The valence is correlated, with the outer core of groups 1 to 12 and the filled d shell of groups 13 and 14. It isn't extrapolated to a complete basis.", "shared_terms": "Every method's value includes the same spin–orbit shift, from two-component X2C with Boettger's screening, in a split-valence basis, with 30% exact and 70% non-collinear Slater exchange, whose spin part is scaled where a transition metal's spin would otherwise change. In tests that scaling itself lowered a state by up to 0.14 eV (2% of an ionisation energy), and which states had it isn't recorded. The shift can also miss much of a degenerate level's lowering, which matters most in small radicals of heavy metals. Adiabatic values and thresholds are for 0 K, with the same unscaled zero-point energies. Vertical ones have none. An affinity is positive where the anion lies below the neutral.", "neutrals_whose_search_was_refined_in_PBE0-D3(BJ)_in_dft": ["ZrH3"]}, "checks_against_measurements": ["On 24 measured vertical ionisation energies of transition metals' compounds (d⁰ and d¹⁰ halides and oxides, metallocenes and two carbonyls), ωB97M-V is off by a mean of 0.22 eV (2.3%), which passes the limit of 5% that was set beforehand, as do its trends. It had no case like this one, so this counts as unchecked.", "On 23 measured adiabatic ionisation energies of transition metals' compounds (small oxides, carbonyls, Cp compounds and three monofluorides), ωB97M-V is off by a mean of 0.22 eV (2.9%), which passes the limit of 5% that was set beforehand, as do its trends. It had no case like this one, so this counts as unchecked.", "On 36 measured adiabatic electron affinities of transition metals' compounds (mostly oxides and carbonyls, with only two halides), ωB97M-V is off by a mean of 0.20 eV (9.8%), which passes the limit of 12% that was set beforehand, as do its trends. It had no case like this one, so this counts as unchecked.", "On 14 measured vertical detachment energies (two thirds of them of metal halides' closed-shell anions), ωB97M-V is off by a mean of 0.13 eV (2.7%), but that is too few to judge. It gave no value for 1 more. Its mean signed error is -2.0%, and its largest is 0.22 eV. Its differences between related molecules are 17% off, and 5 of the 5 that are clearly not zero have the right sign. The other methods' mean errors are PBE0-D3(BJ) 11.1% on 14, r²SCAN-D4 15.0% on 14, B2GP-PLYP-D3(BJ) 5.4% on 14, CCSD(T) 1.2% on 14.", "On 16 measured thresholds of dissociative ionisation (of halomethanes, three hydrides and three carbonyls), ωB97M-V is off by a mean of 0.25 eV (2.1%), which passes the limit of 3% that was set beforehand, as do its trends. It had no case like this one, so this counts as unchecked.", "Vertical affinities and the other thresholds have no check of their own."], "check_of_the_search": "120 of these molecules, of up to 25 atoms, were drawn at random and calculated again from other starts, with twice the search. Of 63 main-group ones, 59 kept their ionisation energies and adiabatic affinity within 0.05 eV (about 0.5% of an ionisation energy), and in 1 a value changed by over 0.2 eV or only one search found the ion. Of 57 with a transition metal, 54 kept their ionisation energies and adiabatic affinity within 0.05 eV (about 0.5% of an ionisation energy), and in none a value changed by over 0.2 eV or only one search found the ion.", "check_in_a_second_code": "Psi4 1.11 repeated ωB97M-V's single points for 56 small molecules drawn at random, from its own first guess and with no search for the electronic state. Of 99 adiabatic ionisation energies and affinities, 88 agree within 0.02 eV (about 0.2% of an ionisation energy, or 1% of an affinity), and 9 differ by over 0.1 eV. In 8 of those Psi4's total energies are the higher, as they would be if it stopped in a higher state. The median difference is 0.3 meV. ", "doubts": ["Some of these results are doubtful; see the notes after them."], "ionisation": {"vertical_ionisation_energy": {"eV": {"ωB97M-V": 11.12, "PBE0-D3(BJ)": 10.8, "r²SCAN-D4": 10.62, "B2GP-PLYP-D3(BJ)": 11.06, "CCSD(T)": 11.07}, "agreement": "They agree on its sign, and span 0.50 eV (4% of ωB97M-V's).", "of_which_eV": {"spin–orbit": -0.01}}, "adiabatic_ionisation_energy": {"the_ion_is": "rearranged", "eV": {"ωB97M-V": 8.29, "PBE0-D3(BJ)": 8.19, "r²SCAN-D4": 8.2, "B2GP-PLYP-D3(BJ)": 8.27, "CCSD(T)": 8.35}, "agreement": "They agree on its sign, and span 0.16 eV (2% of ωB97M-V's).", "of_which_eV": {"zero-point": 0.08, "spin–orbit": 0.0}}, "the_ion's_relaxation_from_the_neutral's_structure_in_ωB97M-V_eV": -2.93, "the_orbital_that_is_emptied_in_ωB97M-V": {"percent_on": {"H 1s": 62, "Zr 4d": 29}, "rms_radius_Å": 1.8, "without_that_electron_it_is_a": "doublet"}, "notes": ["ZrH3Cl⁺ has 1 new H–H contact at a bonding distance (0.78 Å).", "A spectrum is unlikely to show the adiabatic value, since that form is so unlike the neutral, and a barrier may lie between them.", "In the search's def2-SVP, the lowest form with the neutral's bonds is a doublet 2.1 eV higher, which may not be a minimum."]}, "attachment": {"vertical_electron_affinity": {"eV": {"ωB97M-V": 0.86, "PBE0-D3(BJ)": 0.85, "r²SCAN-D4": 0.82, "B2GP-PLYP-D3(BJ)": 0.74, "CCSD(T)": 0.8}, "agreement": "They agree on its sign, and span 0.12 eV (14% of ωB97M-V's).", "of_which_eV": {"spin–orbit": 0.0}}, "adiabatic_electron_affinity": {"eV": {"ωB97M-V": 1.2, "PBE0-D3(BJ)": 1.16, "r²SCAN-D4": 1.16, "B2GP-PLYP-D3(BJ)": 1.09, "CCSD(T)": 1.15}, "agreement": "They agree on its sign, and span 0.11 eV (9% of ωB97M-V's).", "of_which_eV": {"zero-point": 0.09, "spin–orbit": 0.0}}, "anion's_vertical_detachment_energy": {"eV": {"ωB97M-V": 1.47, "PBE0-D3(BJ)": 1.43, "r²SCAN-D4": 1.41, "B2GP-PLYP-D3(BJ)": 1.35, "CCSD(T)": 1.39}, "agreement": "They agree on its sign, and span 0.12 eV (8% of ωB97M-V's).", "of_which_eV": {"spin–orbit": 0.0}}, "the_ion's_relaxation_from_the_neutral's_structure_in_ωB97M-V_eV": -0.26, "the_extra_electron's_orbital_in_the_relaxed_anion_in_ωB97M-V": {"percent_on": {"Zr 4d": 91}, "rms_radius_Å": 1.5, "without_that_electron_it_is_a": "singlet"}}, "breaking": {"a_threshold_is": "The least energy that an electron has to bring, for two parts at rest in their lowest forms. An ion can appear later than that, since no barrier or rate of breaking is calculated, and attachment happens only at the molecule's resonances, which aren't calculated either. A negative threshold means that the step gives out energy. To break a bond into neutrals or an ion pair, an electron usually has to excite the molecule first, which can take several eV more than the energy given. Only the breaks that are listed were calculated, and another, such as one within a ligand or the loss of H2 or HX, may need less.", "breaks": [{"parts": [{"species": "ZrH2Cl", "name": "chlorodihydridozirconium", "spins": {"ZrH2Cl": "doublet", "ZrH2Cl⁺": "singlet", "ZrH2Cl⁻": "triplet"}, "in_ωB97M-V_eV": {"adiabatic ionisation energy": 7.49, "adiabatic electron affinity": 1.06}}, {"species": "H", "name": "hydrogen atom", "spins": {"H": "doublet", "H⁺": "singlet", "H⁻": "singlet"}, "in_ωB97M-V_eV": {"adiabatic ionisation energy": 13.45, "adiabatic electron affinity": 0.76}}], "thresholds": [{"bond dissociation energy at 0 K": "ZrH3Cl → ZrH2Cl + H", "eV": {"ωB97M-V": 3.04, "PBE0-D3(BJ)": 2.92, "r²SCAN-D4": 2.97, "B2GP-PLYP-D3(BJ)": 2.97, "CCSD(T)": 3.05}, "agreement": "They agree on its sign, and span 0.13 eV (4% of ωB97M-V's).", "of_which_eV": {"zero-point": -0.21, "spin–orbit": 0.0}}, {"dissociative ionisation": "e⁻ + ZrH3Cl → ZrH2Cl⁺ + H + 2 e⁻", "eV": {"ωB97M-V": 10.53, "PBE0-D3(BJ)": 10.4, "r²SCAN-D4": 10.46, "B2GP-PLYP-D3(BJ)": 10.46, "CCSD(T)": 10.54}, "agreement": "They agree on its sign, and span 0.14 eV (1% of ωB97M-V's).", "of_which_eV": {"zero-point": -0.15, "spin–orbit": 0.0}, "dissociation_energy_of_ZrH3Cl⁺_into_these_in_ωB97M-V_eV": 2.25}, {"dissociative ionisation": "e⁻ + ZrH3Cl → ZrH2Cl + H⁺ + 2 e⁻", "eV": {"ωB97M-V": 16.49, "PBE0-D3(BJ)": 16.56, "r²SCAN-D4": 16.58, "B2GP-PLYP-D3(BJ)": 16.54, "CCSD(T)": 16.65}, "agreement": "They agree on its sign, and span 0.16 eV (1% of ωB97M-V's).", "of_which_eV": {"zero-point": -0.21, "spin–orbit": 0.0}, "dissociation_energy_of_ZrH3Cl⁺_into_these_in_ωB97M-V_eV": 8.2}, {"dissociative attachment": "e⁻ + ZrH3Cl → ZrH2Cl⁻ + H", "eV": {"ωB97M-V": 1.98, "PBE0-D3(BJ)": 1.81, "r²SCAN-D4": 1.83, "B2GP-PLYP-D3(BJ)": 1.99, "CCSD(T)": 2.02}, "agreement": "They agree on its sign, and span 0.21 eV (11% of ωB97M-V's).", "of_which_eV": {"zero-point": -0.26, "spin–orbit": 0.0}, "dissociation_energy_of_ZrH3Cl⁻_into_these_in_ωB97M-V_eV": 3.19}, {"dissociative attachment": "e⁻ + ZrH3Cl → ZrH2Cl + H⁻", "eV": {"ωB97M-V": 2.28, "PBE0-D3(BJ)": 2.34, "r²SCAN-D4": 2.3, "B2GP-PLYP-D3(BJ)": 2.46, "CCSD(T)": 2.33}, "agreement": "They agree on its sign, and span 0.18 eV (8% of ωB97M-V's).", "of_which_eV": {"zero-point": -0.21, "spin–orbit": 0.0}, "dissociation_energy_of_ZrH3Cl⁻_into_these_in_ωB97M-V_eV": 3.48}, {"ion pair": "e⁻ + ZrH3Cl → ZrH2Cl⁺ + H⁻ + e⁻", "eV": {"ωB97M-V": 9.77, "PBE0-D3(BJ)": 9.82, "r²SCAN-D4": 9.78, "B2GP-PLYP-D3(BJ)": 9.95, "CCSD(T)": 9.82}, "agreement": "They agree on its sign, and span 0.18 eV (2% of ωB97M-V's).", "of_which_eV": {"zero-point": -0.15, "spin–orbit": 0.0}}]}, {"parts": [{"species": "ZrH3", "name": "zirconium trihydride", "spins": {"ZrH3": "doublet", "ZrH3⁺": "singlet", "ZrH3⁻": "triplet"}, "in_ωB97M-V_eV": {"adiabatic ionisation energy": 7.41, "adiabatic electron affinity": 0.72}}, {"species": "Cl", "name": "chlorine atom", "spins": {"Cl": "doublet", "Cl⁺": "triplet", "Cl⁻": "singlet"}, "in_ωB97M-V_eV": {"adiabatic ionisation energy": 12.99, "adiabatic electron affinity": 3.59}}], "thresholds": [{"bond dissociation energy at 0 K": "ZrH3Cl → ZrH3 + Cl", "eV": {"ωB97M-V": 5.27, "PBE0-D3(BJ)": 5.23, "r²SCAN-D4": 5.3, "B2GP-PLYP-D3(BJ)": 5.31, "CCSD(T)": 5.3}, "agreement": "They agree on its sign, and span 0.08 eV (2% of ωB97M-V's).", "of_which_eV": {"zero-point": -0.1, "spin–orbit": -0.04}}, {"dissociative ionisation": "e⁻ + ZrH3Cl → ZrH3⁺ + Cl + 2 e⁻", "eV": {"ωB97M-V": 12.68, "PBE0-D3(BJ)": 12.69, "r²SCAN-D4": 12.81, "B2GP-PLYP-D3(BJ)": 12.75, "CCSD(T)": 12.72}, "agreement": "They agree on its sign, and span 0.13 eV (1% of ωB97M-V's).", "of_which_eV": {"zero-point": -0.06, "spin–orbit": -0.04}, "dissociation_energy_of_ZrH3Cl⁺_into_these_in_ωB97M-V_eV": 4.39}, {"dissociative ionisation": "e⁻ + ZrH3Cl → ZrH3 + Cl⁺ + 2 e⁻", "eV": {"ωB97M-V": 18.26, "PBE0-D3(BJ)": 18.2, "r²SCAN-D4": 18.33, "B2GP-PLYP-D3(BJ)": 18.2, "CCSD(T)": 18.2}, "agreement": "They agree on its sign, and span 0.13 eV (1% of ωB97M-V's).", "of_which_eV": {"zero-point": -0.1, "spin–orbit": -0.02}, "dissociation_energy_of_ZrH3Cl⁺_into_these_in_ωB97M-V_eV": 9.97}, {"dissociative attachment": "e⁻ + ZrH3Cl → ZrH3⁻ + Cl", "eV": {"ωB97M-V": 4.55, "PBE0-D3(BJ)": 4.45, "r²SCAN-D4": 4.47, "B2GP-PLYP-D3(BJ)": 4.68, "CCSD(T)": 4.58}, "agreement": "They agree on its sign, and span 0.23 eV (5% of ωB97M-V's).", "of_which_eV": {"zero-point": -0.19, "spin–orbit": -0.04}, "dissociation_energy_of_ZrH3Cl⁻_into_these_in_ωB97M-V_eV": 5.75}, {"dissociative attachment": "e⁻ + ZrH3Cl → ZrH3 + Cl⁻", "eV": {"ωB97M-V": 1.69, "PBE0-D3(BJ)": 1.71, "r²SCAN-D4": 1.73, "B2GP-PLYP-D3(BJ)": 1.8, "CCSD(T)": 1.77}, "agreement": "They agree on its sign, and span 0.11 eV (7% of ωB97M-V's).", "of_which_eV": {"zero-point": -0.1, "spin–orbit": 0.0}, "dissociation_energy_of_ZrH3Cl⁻_into_these_in_ωB97M-V_eV": 2.89}, {"ion pair": "e⁻ + ZrH3Cl → ZrH3⁺ + Cl⁻ + e⁻", "eV": {"ωB97M-V": 9.09, "PBE0-D3(BJ)": 9.17, "r²SCAN-D4": 9.24, "B2GP-PLYP-D3(BJ)": 9.24, "CCSD(T)": 9.19}, "agreement": "They agree on its sign, and span 0.15 eV (2% of ωB97M-V's).", "of_which_eV": {"zero-point": -0.06, "spin–orbit": 0.0}}]}], "notes": ["In ωB97M-V the lowest dissociative ionisation here is e⁻ + ZrH3Cl → ZrH2Cl⁺ + H + 2 e⁻, at 10.53 eV. It's the lowest in the other methods too.", "In ωB97M-V the lowest dissociative attachment here is e⁻ + ZrH3Cl → ZrH3 + Cl⁻, at 1.69 eV. It's the lowest in the other methods too."]}, "structures": [{"species": "ZrH3Cl", "spin": "singlet", "starts_relaxed": {"by the learned potential": 16, "by DFT": 5}, "in_ωB97X-D3(BJ)": {"parts": [{"part": "Zr", "count": 1, "Hirshfeld_charge_e": 0.69}, {"part": "H", "count": 3, "distances_Å": {"Zr–H": 1.841}, "Hirshfeld_charge_e": -0.17}, {"part": "Cl", "count": 1, "distances_Å": {"Zr–Cl": 2.314}, "Hirshfeld_charge_e": -0.17}], "angles_degrees": {"Cl–Zr–H": [109], "H–Zr–H": [110]}, "zero_point_energy_eV": 0.502, "harmonic_wavenumbers_cm⁻¹": "348 354 397 583 594 595 1722 1722 1776", "atoms_Å": "Zr 0.000 0.000 0.000; H 0.359 -1.681 -0.658; H -1.802 0.164 0.337; H 0.521 1.271 -1.226; Cl 1.179 0.319 1.965"}}, {"species": "ZrH3Cl⁺", "spin": "doublet", "⟨S²⟩_in_ωB97M-V": 0.75, "starts_relaxed": {"by the learned potential": 22, "by DFT": 10}, "in_ωB97X-D3(BJ)": {"parts": [{"part": "Zr", "count": 1, "Hirshfeld_charge_e": 1.0, "Hirshfeld_spin": 0.9}, {"part": "H", "count": 1, "distances_Å": {"Zr–H": 1.796}, "Hirshfeld_charge_e": -0.13, "Hirshfeld_spin": 0.01}, {"part": "H", "count": 1, "distances_Å": {"Zr–H": 2.145}, "Hirshfeld_charge_e": 0.08, "Hirshfeld_spin": 0.04}, {"part": "H", "count": 1, "distances_Å": {"Zr–H": 2.118}, "Hirshfeld_charge_e": 0.09, "Hirshfeld_spin": 0.04}, {"part": "Cl", "count": 1, "distances_Å": {"Zr–Cl": 2.251}, "Hirshfeld_charge_e": -0.04, "Hirshfeld_spin": 0.01}], "angles_degrees": {"Cl–Zr–H": [96, 99, 108], "H–Zr–H": [21, 72, 91]}, "zero_point_energy_eV": 0.587, "harmonic_wavenumbers_cm⁻¹": "200 256 380 488 569 739 1179 1826 3825", "atoms_Å": "Zr 0.000 0.000 0.000; H -0.594 -1.249 -1.145; H -1.130 1.523 -1.001; H -1.023 0.993 -1.566; Cl 2.063 0.631 -0.643"}}, {"species": "ZrH3Cl⁻", "spin": "doublet", "⟨S²⟩_in_ωB97M-V": 0.75, "starts_relaxed": {"by the learned potential": 22, "by DFT": 9}, "in_ωB97X-D3(BJ)": {"parts": [{"part": "Zr", "count": 1, "Hirshfeld_charge_e": 0.15, "Hirshfeld_spin": 0.91}, {"part": "H", "count": 2, "distances_Å": {"Zr–H": 1.922}, "Hirshfeld_charge_e": -0.26, "Hirshfeld_spin": 0.02}, {"part": "H", "count": 1, "distances_Å": {"Zr–H": 1.935}, "Hirshfeld_charge_e": -0.26, "Hirshfeld_spin": 0.02}, {"part": "Cl", "count": 1, "distances_Å": {"Zr–Cl": 2.451}, "Hirshfeld_charge_e": -0.37, "Hirshfeld_spin": 0.03}], "angles_degrees": {"Cl–Zr–H": [106, 125], "H–Zr–H": [101, 118]}, "zero_point_energy_eV": 0.414, "harmonic_wavenumbers_cm⁻¹": "239 288 313 391 513 523 1429 1447 1528", "atoms_Å": "Zr 0.000 0.000 0.000; H 0.512 -1.730 -0.663; H -1.852 0.299 0.422; H 0.208 1.089 -1.586; Cl 1.231 0.310 2.097"}}], "notes_on_the_results": {"doubts": ["ZrH2Cl keeps 1 imaginary mode, of up to 67i cm⁻¹, which pushing the atoms that way didn't remove.", "The singlet of ZrH2Cl⁻ lies too close to its triplet to be sure of its spin.", "The singlet of ZrH3⁻ lies too close to its triplet to be sure of its spin."]}, "run_times": ["search over shapes, conformers and spins, with the learned potential OrbMol-v2, 2 runs (4 to 5 atoms): 11 to 13 s each on 4 vCPUs (AMD EPYC).", "ωB97X-D3(BJ) relaxations of a neutral species, with its vibrations, and its single points in four functionals and with spin–orbit coupling, and its ions at that structure, its Hartree–Fock orbitals and its dipole in small fields, in PySCF, 5 runs (1 to 5 atoms): 6 to 292 s each on 4 vCPUs (AMD EPYC).", "CCSD(T) in a quadruple-zeta basis, in PySCF, 6 runs (4 to 5 atoms): 32 to 240 s each on 8 vCPUs (AMD EPYC).", "search over the ions' shapes, conformers and spins, with the learned potential OrbMol-v2, 3 runs (4 to 5 atoms): 19 to 22 s each on 4 vCPUs (AMD EPYC).", "ωB97X-D3(BJ) relaxations of a cation, with its vibrations, and its single points in four functionals and with spin–orbit coupling, in PySCF, 5 runs (1 to 5 atoms): 4 to 394 s each on 4 vCPUs (AMD EPYC).", "ωB97X-D3(BJ) relaxations of an anion, with its vibrations, and its single points in four functionals and with spin–orbit coupling, in PySCF, 5 runs (1 to 5 atoms): 4 to 300 s each on 4 vCPUs (AMD EPYC).", "CCSD(T) in a quadruple-zeta basis, in PySCF, 9 runs (1 to 4 atoms): 4 to 58 s each on 4 vCPUs (AMD EPYC, Intel Xeon)."]}